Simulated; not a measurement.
{"formula": "Zr4TaFe5", "space_group": "P4/mmm", "property": "orbital make-up of the electronic states", "method": {"name": "r²SCAN, with Löwdin's projections of the states", "program": "our DFT code", "known_error": "In our tests on 61 crystals, our DFT code and VASP agreed within 0.05 eV on a centre and 1 point on a share nine times in ten, but another choice of orbitals often changes a share by 10 to 60% of itself, and typically moves a centre by 0.1 eV, or by 0.3 for an early metal's d and 0.7 for a metal's p."}, "notes": ["Our DFT code projects the states on free atoms' orbitals, made orthogonal by Löwdin's method, and our own script averages over energy, so counts and shares are approximate.", "A shell's centre is the mean energy of the middle 80% of its filled states, over all its element's atoms, and its marks are the means around their 10% and 90% points. Its count includes its share of the bonds, so a formally empty shell has one too.", "Energies are from the Fermi level, and states are counted down to −12 eV, or −17 for Zr 4d and Ta 5d. A shell may have gaps between its marks, so its centre is a mean and needn't be a level. Weight in a distant band can pull a mark far out, and the centre too.", "Densities of states are of both spins, and are converged to about 5%, except beside narrow peaks and in dips. Those at the Fermi level are averaged over about 0.1 eV, so beside a steep edge they take in its tail.", "The rest of the states lies in shells that aren't named, such as most elements' outer s, or in no orbital, as between the atoms. Most metals' empty p shells aren't projected on, so their neighbours' counts and shares take in part of that weight.", "These states are calculated without spin–orbit coupling, which would split Ta 5d.", "The remaining notes are on the crystal's structure and ground state.", "r²SCAN puts the magnetic metals Cr, Fe and Co too low in energy beside many of their compounds, so one that has been made can seem unstable, most of all where that element is among its competing phases.", "r²SCAN can give a metal moments that are too large, or that the real one lacks, and can choose the wrong order."], "caution": "The crystal's structure or ground state is in some doubt; see the notes after the results.", "values": {"filled_shells": {"Zr 4d": {"electrons_per_atom": 3.2, "centre_eV": -2.2, "lower_mark_eV": -3.9, "upper_mark_eV": -0.8}, "Ta 5d": {"electrons_per_atom": 4.0, "centre_eV": -2.68, "lower_mark_eV": -4.4, "upper_mark_eV": -0.9}, "Fe 3d": {"electrons_per_atom": 6.9, "centre_eV": -1.73, "lower_mark_eV": -3.2, "upper_mark_eV": -0.6}}, "states_at_the_fermi_level_per_eV_per_atom": 0.47, "mean_states_per_eV_per_atom_in_ranges_from_the_fermi_level": {"−1.5 to 0 eV": 1.46, "−0.3 to 0 eV": 0.49, "0 to 0.3 eV": 0.55, "0 to 1.5 eV": 0.73}, "shares_at_the_fermi_level_percent": {"Fe 3d": 39, "Zr 4d": 30, "Ta 5d": 12, "the rest": 19}, "states_at_the_fermi_level_per_eV_per_atom_of_its_element": {"Zr 4d": 0.35, "Ta 5d": 0.54, "Fe 3d": 0.37}}, "structure": {"cell": {"a": 3.14, "c": 15.961}, "sites": [["Zr", "2g", 0, 0, 0.1978], ["Zr", "2g", 0, 0, 0.3991], ["Ta", "1a", 0, 0, 0], ["Fe", "1d", 0.5, 0.5, 0.5], ["Fe", "2h", 0.5, 0.5, 0.091], ["Fe", "2h", 0.5, 0.5, 0.2969]], "relaxed_in": "r²SCAN", "starting_structure": "a guess, made by putting other elements into a known structure and scaling its cell"}, "ground_state": {"method": "r²SCAN", "program": "our DFT code", "energy_above_hull_meV_per_atom": 120, "magnetic_order": "antiferromagnetic"}, "notes_on_the_results": {"notes": ["Within 1.5 eV of the Fermi level the density of states, per eV and atom and averaged over about 0.1 eV, is highest (2.22) at −1.20 eV. Within 1.5 eV of the Fermi level it is lowest (0.45) at −0.05 eV.", "The remaining notes are on the crystal's structure and ground state.", "In its magnetic order, a distortion strains the crystal by up to 1.0%, which is averaged out in the structure that is given."]}, "run_times": {"this_property": ["Our DFT code, r²SCAN single point with density of states (20 atoms, 198 k-points, 1,155-point k-mesh for the density of states, spin-polarised): 1.9 min on 16 vCPUs (Intel Xeon)."]}}